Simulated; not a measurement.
{"formula": "Hg2ReO5(OH)", "space_group": "Cm", "property": "band gap", "method": {"name": "HSE06, without phonons or spin–orbit coupling, but for the values that name the coupling", "program": "dft", "known_error": "In our tests on 25 oxides of early transition metals to which it gave 2 to 4 eV, HSE06 missed the measured gap, mostly an edge of absorption, by 0.4 eV on average, and was usually too wide."}, "notes": ["HSE06's band edges were sought on its k-mesh, at points where the ground state's bands lie at or near their edges, and where its own levels pointed to a narrower gap. So a place that symmetry doesn't fix is usually taken from those bands, and is only rough.", "The change that spin–orbit coupling makes to the gap is from HSE06 made self-consistent with it.", "Coordinates of k are in the reciprocal axes of the conventional cell."], "values": {"band_gap_eV": 3.83, "gap_type": "indirect", "valence_top_at": "near k = (0, 0.32, 0)", "conduction_bottom_at": "Γ", "least_direct_gap_eV": 3.87, "least_direct_gap_at": "Γ", "band_gap_with_spin_orbit_eV": 3.76, "least_direct_gap_with_spin_orbit_eV": 3.84}, "structure": {"cell": {"a": 8.85, "b": 6.754, "c": 6.546, "beta": 128.2}, "sites": [["Hg", "4b", 0, 0.2476, 0], ["Re", "2a", 0.0641, 0, 0.5476], ["O", "2a", 0.1818, 0, 0.8857], ["O", "2a", 0.5488, 0, 0.8696], ["O", "2a", 0.8225, 0, 0.4024], ["O", "2a", 0.918, 0, 0.0848], ["O", "4b", 0.146, 0.2186, 0.5068], ["H", "2a", 0.6888, 0, 0.9454]], "relaxed_in": "r²SCAN+rVV10", "starting_structure": "a calculated one from the Alexandria database"}, "ground_state": {"method": "r²SCAN+rVV10", "program": "dft", "energy_above_hull_meV_per_atom": 49, "band_gap_eV": 2.71, "band_gap_with_spin_orbit_eV": 2.65, "magnetic_order": "none"}, "notes_on_the_results": {"notes": ["At their nearest, the two edges' k-points lie 0.30 Å⁻¹ apart."]}, "run_times": {"this_property": ["HSE06 single point with band energies, 2 runs (10 atoms): 9 s (3×3×3 k-mesh, bands at 1 k-point) and 20 s (4×4×4 k-mesh, bands at 2 k-points) on 16 vCPUs (Intel Xeon).", "HSE06+SOC single point with band energies (10 atoms, 3×3×3 k-mesh, bands at 1 k-point): 66 s on 16 vCPUs (Intel Xeon).", "Together these used 25 vCPU-minutes."]}}